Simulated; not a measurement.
{"formula": "VCu5Al2", "space_group": "P4/mmm", "property": "Bader charges", "method": {"name": "r²SCAN, with Bader's analysis of the density", "program": "our DFT code", "known_error": "In our tests on over 100 crystals, our DFT code's and VASP's mean charges of an element differed by 0.01 e in the median, and by about 0.3 e at most, in perchlorates, where our DFT code's match a calculation with all the electrons."}, "notes": ["Sites are numbered by element in the order of the structure's list, and are given only where an element's atoms differ by 0.05 e or more.", "A Bader charge is not an oxidation state: in a salt it's usually smaller, and in an alloy it also counts how the atoms share the space.", "Our own script averages the atoms' charges, and gives any maximum of the density on a bond between two like atoms of a non-metal or metalloid to those atoms.", "Electrons between the atoms, as in an electride, count as an atom's unless the density has a maximum there.", "The remaining notes are on the crystal's structure and ground state.", "r²SCAN can give a metal moments that are too large, or that the real one lacks, and can choose the wrong order."], "values": {"mean_charges_e": {"V": 0.93, "Cu": -0.77, "Al": 1.45}, "charges_of_unlike_sites_e": {"Cu1": -0.09, "Cu2": -0.94, "Al1": 1.47, "Al2": 1.42}, "mean_basin_volumes_Å3": {"V": 10.8, "Cu": 14.8, "Al": 8.0}}, "structure": {"cell": {"a": 4.12, "c": 5.946}, "sites": [["V", "1a", 0, 0, 0], ["Cu", "1d", 0.5, 0.5, 0.5], ["Cu", "4i", 0, 0.5, 0.257], ["Al", "1b", 0, 0, 0.5], ["Al", "1c", 0.5, 0.5, 0]], "relaxed_in": "r²SCAN", "starting_structure": "a calculated one from the Open Quantum Materials Database"}, "ground_state": {"method": "r²SCAN", "program": "our DFT code", "energy_above_hull_meV_per_atom": 65, "magnetic_order": "antiferromagnetic"}, "run_times": {"this_property": ["Our DFT code, r²SCAN single point with Bader charges (16 atoms, 432 k-points, spin-polarised): 26 s on 16 vCPUs (AMD EPYC)."]}}